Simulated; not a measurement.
{"material": "Pt(001) on Zr-ended SrZrO₃(010) (orthorhombic perovskite structure)", "family": "metal films on oxides and halides", "design": {"metal": "Pt(001)", "substrate": "SrZrO3(010):Zr"}, "interface": "Pt(001) on Zr-ended SrZrO₃(010) (orthorhombic perovskite structure)", "metal_structure": "fcc", "model": "A clean film on a clean face, at 0 K. It is strained to a common cell with at least six of its atoms to a layer, and never to a smaller one or a multiple of that, even where the two lattices match, so it usually meets the face at many different sites. The work of adhesion is the work to part them, or twice the metal's surface energy if that is less. The contact angle follows from it by the Young–Dupré equation.", "method": "r²SCAN+rVV10 with PAW at 450 eV, in the DFT code. The learned potential PET-MAD searched for the face's reconstruction and the film's placing, and DFT relaxed the lowest that it found, with the ceramic's lower half held and the film's outer layers rigid. There is no dipole correction. Each material's crystal and surface energy, and an insulator's band edges, were calculated once beforehand, and aren't among this design's timed runs.", "check_against_measurements": {"summary": "The work of adhesion was compared with published wetting, mostly read at second hand (Harding 1970, Ogino 1973, Li 1992, Gladkikh 2015, and others). Nearly all is of liquid drops, whose works were divided by 0.78, the median ratio of the liquids' measured tensions to the calculated surface energies. On 46 pairs, changes were 0.73 J/m² off, against 0.84 for predicting none, but changes of substrate alone were no better than predicting none, and Fe, Co and Ni on silica came out about 1 J/m² too low. So the least change is supported only for a change of metal. A single contact angle, fitted to all pairs, does better, at 0.60. Pairs that reacted in the laboratory were left out, though some are allowed here, such as Ti on MgO. The angle was not scored, and the height and the barrier are unchecked. Three pairs that were found later, on Y₂O₃ and BaTiO₃, were missed by 0.4 to 0.6 J/m², and leave those figures nearly as they are. Only 16 of the listed crystals were compared, so the rest are unchecked, as are films of Sb, Bi and compounds.", "properties": {"work of adhesion": {"bar": "missed, with an error in a change of 0.73 J/m² where at most 0.45 was allowed, and 73% of signs right where 80% were needed", "least_change_taken_as_resolved": "0.8 J/m²"}}, "failed": {"a work of adhesion's change between two substrates": "an error in a change of 0.68 J/m², against a bar of 0.45 and 0.60 for predicting no change"}}, "warnings": ["This face's ending names its highest atoms, or an ionic crystal's highest cation, which needn't make up its whole outer plane."], "caution": "Some of these results are doubtful; see the notes after them.", "work_of_adhesion_J_per_m2": 1.7, "work_to_part_J_per_m2": 1.7, "work_to_part_before_sides_relax_J_per_m2": 2.63, "work_to_part_by_PET_MAD_J_per_m2": 1.08, "given_back_as_sides_relax_J_per_m2": {"film": 0.51, "ceramic": 0.42}, "contact_angle_degrees": 109, "metal_surface_energy_J_per_m2": 2.5, "ceramic_surface_energy_mean_of_both_faces_J_per_m2": 1.45, "first_layer_above_highest_ceramic_atom_angstrom": 2.07, "first_layer_to_nearest_ceramic_atom": {"Pt–Sr": {"least_angstrom": 4.27, "mean_angstrom": 4.65, "film_atoms": 9, "film_atoms_near_the_least": 5, "near_means_within_angstrom": 0.35}, "Pt–O": {"least_angstrom": 2.08, "mean_angstrom": 2.54, "film_atoms": 9, "film_atoms_near_the_least": 6, "near_means_within_angstrom": 0.35}, "Pt–Zr": {"least_angstrom": 2.78, "mean_angstrom": 2.94, "film_atoms": 9, "film_atoms_near_the_least": 7, "near_means_within_angstrom": 0.35}}, "in_the_top_angstrom_of_a_cell_of_the_bare_face": "4 O and 2 Zr", "area_angstrom2": 67.3, "film_principal_strains": [-0.0109, -0.0191], "angle_as_laid_between_film_shortest_in_plane_bond_and_face_shortest_repeat_degrees": 44.8, "k_mesh": [3, 3, 1], "electron_barrier_with_HSE06_edges_eV": 2.46, "ceramic_HSE06_gap_on_its_mesh_eV": 5.34, "barrier_range_over_the_middle_atoms_eV": 0.4, "barrier_definition": "The bulk's HSE06 conduction edge, lined up on the electrostatic potential at the slab's middle atoms, less the slab's r²SCAN+rVV10 Fermi level. The range is the span of those atoms' line-ups. That span is between single sites of a thin, relaxed slab, and isn't the mean's error. In 173 test designs the innermost atoms alone moved the mean by at most about 0.25 eV.", "bulk_HSE06_and_r2SCAN_edges_seconds_on_16_CPUs": 61, "crystals": ["SrZrO₃ is indexed in Pnma, with a = 5.824 Å, b = 8.187 Å, c = 5.776 Å, as DFT relaxed it. It started from the Crystallography Open Database's entry 1528398, which PET-MAD relaxed first."], "structure_relaxed_by_PET_MAD": {"cell_angstrom": [[5.776, 5.824, 0.0], [-5.776, 5.824, 0.0], [0.0, 0.0, 25.642]], "elements": ["Sr", "Sr", "Sr", "Sr", "O", "O", "O", "O", "O", "O", "O", "O", "Zr", "Zr", "Zr", "Zr", "O", "O", "O", "O", "Sr", "Sr", "Sr", "Sr", "O", "O", "O", "O", "O", "O", "O", "O", "Zr", "Zr", "Zr", "Zr", "O", "O", "O", "O", "Pt", "Pt", "Pt", "Pt", "Pt", "Pt", "Pt", "Pt", "Pt", "Pt", "Pt", "Pt", "Pt", "Pt", "Pt", "Pt", "Pt", "Pt", "Pt", "Pt", "Pt", "Pt", "Pt", "Pt", "Pt", "Pt", "Pt", "Pt", "Pt", "Pt", "Pt", "Pt", "Pt", "Pt", "Pt", "Pt"], "positions_angstrom": [[-2.788, 6.077, 5.641], [2.988, 6.077, 5.641], [-0.1, 3.165, 5.641], [-0.1, 8.989, 5.641], [-2.477, 8.567, 5.5], [-2.477, 2.742, 5.5], [5.365, 5.655, 5.5], [-0.411, 5.655, 5.5], [1.693, 4.632, 7.201], [-4.083, 4.632, 7.201], [1.195, 1.72, 7.201], [1.195, 7.544, 7.201], [2.882, 2.943, 7.485], [-2.894, 2.943, 7.485], [0.006, 0.031, 7.485], [0.006, 5.855, 7.485], [-1.654, 7.069, 7.846], [4.122, 7.069, 7.846], [-1.234, 9.982, 7.846], [-1.234, 4.157, 7.846], [2.929, 5.646, 9.647], [-2.865, 5.658, 9.602], [-0.042, 8.526, 9.594], [-0.007, 2.783, 9.622], [2.476, 3.002, 9.584], [2.472, 8.824, 9.627], [-5.394, 5.976, 9.615], [0.443, 5.908, 9.583], [-1.241, 10.016, 11.157], [-1.307, 4.238, 11.154], [-1.604, 7.13, 11.119], [4.035, 7.041, 11.513], [-5.797, 5.781, 11.631], [-0.063, 5.811, 11.598], [2.934, 2.872, 11.608], [2.87, 8.786, 11.66], [1.047, 1.873, 11.759], [1.126, 7.616, 11.816], [1.76, 4.687, 11.728], [-4.015, 4.772, 11.916], [-0.469, 5.363, 14.299], [2.101, 4.644, 13.765], [-2.401, 7.34, 14.207], [-2.358, 3.386, 14.335], [0.688, 2.196, 13.782], [-4.28, 5.315, 13.998], [0.954, 7.748, 13.889], [3.972, 6.661, 13.686], [-0.969, 9.69, 13.909], [-0.482, 7.367, 16.155], [1.468, 5.412, 16.192], [3.295, 3.481, 16.098], [-2.378, 5.318, 16.211], [-0.338, 3.312, 16.089], [1.47, 1.375, 16.166], [-4.384, 3.424, 16.144], [-2.408, 1.434, 16.167], [-0.498, -0.427, 16.053], [-0.449, 5.324, 18.179], [1.476, 3.382, 18.179], [-2.375, 7.265, 18.179], [-2.375, 3.382, 18.179], [-0.449, 1.441, 18.179], [-4.3, 5.324, 18.179], [1.476, 7.265, 18.179], [3.402, 5.324, 18.179], [-0.449, 9.207, 18.179], [-0.449, 7.266, 20.142], [1.476, 5.324, 20.142], [3.402, 3.383, 20.142], [-2.375, 5.324, 20.142], [-0.449, 3.383, 20.142], [1.476, 1.441, 20.142], [-4.3, 3.383, 20.142], [-2.375, 1.441, 20.142], [-0.449, -0.5, 20.142]]}, "structure_relaxed_by_DFT": {"cell_angstrom": [[5.776, 5.824, 0.0], [-5.776, 5.824, 0.0], [0.0, 0.0, 25.642]], "elements": ["Sr", "Sr", "Sr", "Sr", "O", "O", "O", "O", "O", "O", "O", "O", "Zr", "Zr", "Zr", "Zr", "O", "O", "O", "O", "Sr", "Sr", "Sr", "Sr", "O", "O", "O", "O", "O", "O", "O", "O", "Zr", "Zr", "Zr", "Zr", "O", "O", "O", "O", "Pt", "Pt", "Pt", "Pt", "Pt", "Pt", "Pt", "Pt", "Pt", "Pt", "Pt", "Pt", "Pt", "Pt", "Pt", "Pt", "Pt", "Pt", "Pt", "Pt", "Pt", "Pt", "Pt", "Pt", "Pt", "Pt", "Pt", "Pt", "Pt", "Pt", "Pt", "Pt", "Pt", "Pt", "Pt", "Pt"], "positions_angstrom": [[-2.788, 6.077, 5.641], [2.988, 6.077, 5.641], [-0.1, 3.165, 5.641], [-0.1, 8.989, 5.641], [-2.477, 8.567, 5.5], [-2.477, 2.742, 5.5], [5.365, 5.655, 5.5], [-0.411, 5.655, 5.5], [1.693, 4.632, 7.201], [-4.083, 4.632, 7.201], [1.195, 1.72, 7.201], [1.195, 7.544, 7.201], [2.882, 2.943, 7.485], [-2.894, 2.943, 7.485], [0.006, 0.031, 7.485], [0.006, 5.855, 7.485], [-1.654, 7.069, 7.846], [4.122, 7.069, 7.846], [-1.234, 9.982, 7.846], [-1.234, 4.157, 7.846], [2.929, 5.646, 9.628], [-2.863, 5.637, 9.564], [-0.063, 8.539, 9.609], [-0.004, 2.78, 9.578], [2.522, 3.012, 9.592], [2.449, 8.826, 9.615], [-5.422, 5.907, 9.62], [0.458, 5.931, 9.573], [-1.174, 9.948, 11.43], [-1.291, 4.222, 11.11], [-1.627, 7.108, 11.108], [4.047, 7.041, 11.431], [-5.744, 5.84, 11.636], [-0.066, 5.8, 11.563], [2.888, 2.827, 11.62], [2.869, 8.79, 11.628], [1.027, 1.887, 11.716], [1.114, 7.634, 11.787], [1.762, 4.67, 11.658], [-3.98, 4.8, 11.866], [-0.473, 5.37, 14.291], [2.039, 4.707, 13.715], [-2.369, 7.355, 14.188], [-2.379, 3.38, 14.329], [0.644, 2.26, 13.78], [-4.206, 5.364, 13.973], [0.848, 7.831, 13.859], [3.942, 6.703, 13.636], [-1.088, 9.85, 13.676], [-0.429, 7.324, 16.142], [1.523, 5.334, 16.154], [3.419, 3.45, 16.044], [-2.369, 5.311, 16.175], [-0.342, 3.296, 16.069], [1.5, 1.372, 16.125], [-4.355, 3.4, 16.122], [-2.365, 1.379, 16.113], [-0.442, -0.491, 15.967], [-0.419, 5.294, 18.112], [1.506, 3.353, 18.112], [-2.344, 7.236, 18.112], [-2.344, 3.353, 18.112], [-0.419, 1.411, 18.112], [-4.27, 5.294, 18.112], [1.506, 7.236, 18.112], [3.432, 5.294, 18.112], [-0.419, 9.177, 18.112], [-0.419, 7.236, 20.075], [1.506, 5.294, 20.075], [3.432, 3.353, 20.075], [-2.344, 5.294, 20.075], [-0.419, 3.353, 20.075], [1.506, 1.411, 20.075], [-4.27, 3.353, 20.075], [-2.344, 1.411, 20.075], [-0.419, -0.53, 20.075]]}, "notes_on_the_results": {"warnings": ["The first layer's atoms have moved sideways against one another by 0.7 Å in rms, so that layer has turned or rearranged under the rest of the film, and the results are for that structure. In PET-MAD this placing takes 1.08 J/m² to part, against a median of 1.00 for all 16.", "Relaxed from where they part, the two sides would give 1.82 J/m². The work to part is less, since a side lies lower when it's relaxed as it was first made."]}, "run_times": ["search of a film's placings with PET-MAD (76 atoms): 60 s on 16 vCPUs (Intel Xeon).", "r²SCAN+rVV10 relaxation of a slab, 5 runs (36 to 76 atoms): 29 to 643 s each on 16 vCPUs (AMD EPYC, Intel Xeon).", "r²SCAN+rVV10 levels of a slab (76 atoms): 62 s on 16 vCPUs (AMD EPYC)."]}